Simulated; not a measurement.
{"formula": "MgTe2", "space_group": "Pa-3", "property": "effective masses", "method": {"name": "r²SCAN+rVV10 without spin–orbit coupling or phonons, as the bare bands' conductivity masses, averaged over each edge's carriers at 300 K", "program": "The DFT code and BoltzTraP2 26.3.1", "known_error": "In our tests against HSE06 with spin–orbit coupling, r²SCAN's mean masses were 8% off for the electrons of 12 semiconductors and 13% off for the holes of nine, which were mostly too light."}, "notes": ["The distance to the next band is the least at one k-point, among the states within 0.1 eV of the edge.", "Spin–orbit coupling on its heavy atoms can change the masses markedly.", "Coordinates of k are in the reciprocal axes of the conventional cell.", "The remaining notes are on the crystal's structure and ground state.", "The gap in r²SCAN+rVV10 is typically 20 to 30% too narrow, by our tests."], "caution": "Some of these results are doubtful; see the notes after them.", "values": {"electron_mass_mₑ": 0.58, "electron_density_of_states_mass_mₑ": 0.53, "effective_density_of_conduction_states_at_300_K_per_cm3": 9.6e+18, "conduction_bottom_at": "Γ", "distance_to_the_next_conduction_band_eV": 0.9, "hole_mass_mₑ": 0.57, "hole_density_of_states_mass_mₑ": 3.1, "effective_density_of_valence_states_at_300_K_per_cm3": 1.4e+20, "valence_top_at": "near k = (0.33, 0, 0)", "distance_to_the_next_valence_band_eV": 0.0}, "structure": {"cell": {"a": 7.044}, "sites": [["Mg", "4a", 0, 0, 0], ["Te", "8c", 0.3868, 0.3868, 0.3868]], "relaxed_in": "r²SCAN+rVV10", "starting_structure": "a measured one from the Crystallography Open Database"}, "ground_state": {"method": "r²SCAN+rVV10", "program": "dft", "energy_above_hull_meV_per_atom": 0, "magnetic_order": "none"}, "notes_on_the_results": {"notes": ["With spin–orbit coupling the valence top is at Γ, so the holes' masses may differ from these."]}, "run_times": {"this_property": ["r²SCAN+rVV10 single point with band energies, 2 runs (12 atoms, 32 k-points): 5 s (bands at 1 k-point) and 9 s (bands at 22 k-points) on 4 vCPUs (AMD EPYC).", "r²SCAN+rVV10 single point with band energies, 5 runs (12 atoms, 32 k-points): from 16 s (bands at 197 k-points) to 49 s (bands at 119 k-points) on 16 vCPUs, summing to 2.2 min.", "BoltzTraP2, band interpolation and Boltzmann transport (12 atoms, 7 bands, 399 irreducible k-points): 20 s on 4 vCPUs (AMD EPYC).", "Together these used 38 vCPU-minutes."]}}